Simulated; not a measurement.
{"formula": "NaMn(SCN)3·3H2O", "space_group": "P-3", "property": "lattice thermal conductivity", "of": {"temperature_K": 600}, "method": {"name": "the phonons' Boltzmann equation with three-phonon, four-phonon and isotope scattering but none by spins, and wave-like tunnelling between branches, on forces from r²SCAN+rVV10", "program": "The DFT code, phono3py 4.13 and FourPhonon 1.3, with our own scripts for the force constants", "known_error": "In our tests near 300 K, some in PBEsol, crystals that were too anharmonic for this method or had imaginary modes came out at 0.3 to 4 times the measured value."}, "notes": ["The forces are those of the antiferromagnetic state that was calculated, at 0 K. Heat that the spins carry is left out, and so is their scattering of phonons. That scattering would lower the lattice's part, above all where the spins are disordered. In our test at 300 K, MnF₂, MnO and MnTe, and NiO and Fe₂O₃ with a U, came out at 0.7 to 1.4 times their measured conductivities, but Cr₂O₃ at 3.4 times.", "An element's sites are numbered in the order in which the structure lists them.", "Wavevectors q are in the reciprocal axes of the conventional cell.", "The remaining notes are on the crystal's structure and ground state.", "Without a U, the gap in r²SCAN+rVV10 of a compound with moments on an open d shell can be several times too narrow.", "r²SCAN+rVV10 can choose the wrong magnetic order, or give one to a crystal that really has none."], "caution": "Some of these results are doubtful; see the notes after them.", "values": {"conductivity_W_per_m_K": null}, "structure": {"cell": {"a": 9.952, "c": 6.155}, "sites": [["Na", "1a", 0, 0, 0], ["Na", "1b", 0, 0, 0.5], ["Mn", "2d", "1/3", "2/3", 0.0311], ["C", "6g", 0.0248, 0.4166, 0.782], ["O", "6g", 0.0214, 0.8306, 0.7582], ["N", "6g", 0.147, 0.4835, 0.8665], ["H", "6g", 0.0718, 0.2706, 0.2579], ["H", "6g", 0.1064, 0.8099, 0.7719], ["S", "6g", 0.1432, 0.678, 0.3369]], "relaxed_in": "r²SCAN+rVV10", "starting_structure": "a measured one from the Crystallography Open Database"}, "ground_state": {"method": "r²SCAN+rVV10", "program": "dft", "energy_above_hull_meV_per_atom": 151, "magnetic_order": "antiferromagnetic"}, "notes_on_the_results": {"notes": ["The conductivity isn't settled, since at 600 K the calculated widths of its phonons are on average 61.9% of their frequencies, counting none as over 100%, and we trust this perturbation theory only up to 8%. Without four-phonon scattering, whose calculated rates are unsure once they are so high, the mean width would be 9.1%. The fitted force constants give no imaginary phonon.", "Much of the heat would pass by tunnelling between modes, which this method overestimates in a crystal of weakly bound layers, chains or molecules. The solution itself came to 2.02 W/(m K), as a mean over directions. That and the figures below may be far off, and count as no values. In our tests, crystals that were too anharmonic mostly came out at 0.4 to 0.9 times their measured conductivities, but CuI at 4 times. The force constants were fitted to the forces in 48 randomly displaced supercells, with Born charges found by perturbation theory with PBEsol+U, on the crystal as relaxed in that, with a U of 3.9 eV on Mn.", "By direction, the solution came to 2.75 W/(m K) in the plane of a and b, and 0.57 along c. The lowest isn't settled, since much of it is tunnelling between modes, which this method overestimates across weakly bound layers or chains.", "The heat capacity is 2.44 MJ/(m³ K). In displacements as large as classical thermal motion's, the cubic forces are 29% of the harmonic ones. The strongest bonds set that figure, which says little of a loosely held atom. Over all the modes, most of which carry little heat, the phonons' widths are on average 61.9% of their frequencies, and would be 9.1% without four-phonon scattering. Four-phonon collisions make 59% of the scattering of those that carry the heat.", "Half of the heat is carried by phonons below 31 cm⁻¹, and nine tenths below 92, in a spectrum that reaches 3708 and whose widest gap runs from 2144 to 3545. Half is carried by free paths of over 2.5 nm, in modes that hold 0.29% of the heat capacity. Half is carried by phonons that are faster than 2.2 km/s, and half by those that live longer than 0.97 ps. These medians follow whichever modes still carry the heat, so more scattering can raise them.", "By frequency, in steps of 20 cm⁻¹ from zero, the shares of the heat are 31, 44, 9, 4, 3, 2, 1 and 2%, with 4% above 160. By branch, counted from the lowest at each wavevector, the first 6 carry 19, 42, 19, 2, 1 and 1%, and the other 114 together 15%.", "These are the 8 modes with the largest shares of the heat on this mesh of 175 wavevectors, each with its number of equivalent wavevectors, its frequency, speed and lifetime, and their joint share: branch 2 at q = (1/5, 0, 0), ×6, 17 cm⁻¹, 2.6 km/s, 5.4 ps, 21.8%; branch 3 at q = (0, 0, 1/7), ×2, 27 cm⁻¹, 3.3 km/s, 2.6 ps, 5.9%; branch 3 at q = (1/5, 0, 0), ×6, 33 cm⁻¹, 3.9 km/s, 0.68 ps, 5.8%; branch 3 at q = (0, 1/5, 1/7), ×6, 38 cm⁻¹, 2.9 km/s, 0.97 ps, 4.1%; branch 1 at q = (1/5, 0, 0), ×6, 15 cm⁻¹, 2.4 km/s, 0.96 ps, 3.2%; branch 2 at q = (2/5, 0, 0), ×6, 34 cm⁻¹, 2.3 km/s, 1.5 ps, 3.2%; branch 2 at q = (1/5, 0, 1/7), ×6, 24 cm⁻¹, 2.0 km/s, 1.4 ps, 3.1%; branch 1 at q = (0, 1/5, 1/7), ×6, 24 cm⁻¹, 2.2 km/s, 1.2 ps, 3.0%. The modes nearest Γ also stand for the longer waves that the mesh misses, so their shares, and those of the lowest frequencies, depend on the mesh. The four-phonon rates are sampled at random, so the lifetime and share of a mode that is scattered mostly that way can be far off.", "It would be 9% higher without four-phonon scattering, the same with one isotope of each element, and the same by relaxation times. Tunnelling between modes gives 96% of it, or 1.9 W/(m K), which is left out of the shares of the heat above. In grains of 100 nm, whose walls scatter every phonon, it is 2.01 W/(m K), or 100% as much. That includes 1.9 W/(m K) of tunnelling, which was calculated again with the walls' scattering added to the modes' widths. Of the heat in those grains, tunnelling aside, half is carried below 31 cm⁻¹ and nine tenths below 95, and the lowest three branches carry 79%. Tunnelling isn't calculated again for the mean values without four-phonon scattering and with one isotope of each element, but is held at 1.9 W/(m K).", "By the fitted force constants, the lowest optical mode at Γ is 57 cm⁻¹, moving the atoms mostly along c, with 45% of its kinetic energy on O and 24% on Na (13% on Na2 and 11% on Na1); and the lowest mode of the waves that double the cell, at M, is 36 cm⁻¹, with 41% of its kinetic energy on S, 26% on Mn, 17% on N and 12% on C. Under 40 cm⁻¹ the fit can be off by tens of cm⁻¹, and can hide a weak instability. A mode can be low because its atoms are heavy, so these shares needn't show which atom is held most loosely.", "At 600 K its phonons are strongly damped. Heat then also shifts their frequencies, which is left out, and can change the value by a third or more. The widths and the four-phonon share may be too high, and the conductivity too low, since the crystal has stiff bonds, with phonons up to 3708 cm⁻¹, and where such bonds swing, as in a molecular ion, this method can overstate four-phonon scattering. Hydrogen's zero-point motion is large, and its effect on the force constants is left out. In our test, r²SCAN gave LiH 1.5 times its measured conductivity, and NaH 3 times a pressed pellet's.", "A separate calculation of its harmonic spectrum, by frozen waves, found no imaginary mode at its own wavevectors.", "The remaining notes are on the crystal's structure and ground state.", "Its volume ends 6% smaller than in the measured structure from which it began. The calculation leaves out thermal and zero-point expansion."]}, "run_times": {"this_property": ["Drawing of randomly displaced supercells: 5 s on 4 vCPUs (Intel Xeon).", "r²SCAN+rVV10 single point, 52 runs (spin-polarised): from 12 s (120 atoms, 1 k-point) to 54 s (200 atoms, 4 k-points) on 16 vCPUs, summing to 22 min.", "PBEsol+U single point (40 atoms, 24 k-points, spin-polarised): 18 s on 4 vCPUs (Intel Xeon).", "PBEsol+U relaxation, 2 runs (40 atoms, spin-polarised): 26 s (72 k-points, 2 steps) and 30 s (24 k-points, 10 steps) on 16 vCPUs (AMD EPYC).", "PBEsol+U single point with band energies, 2 runs (40 atoms, 72 k-points, spin-polarised): 21 s (bands at 3 k-points) and 37 s (bands at 30 k-points) on 16 vCPUs (AMD EPYC).", "PBEsol+U DFPT permittivity and Born charges with their ground state (40 atoms, 24 k-points, further k-points of its own for the field's response, spin-polarised): 84 s on 16 vCPUs (Intel Xeon).", "phono3py and FourPhonon, phonon Boltzmann transport with three-phonon scattering and randomly sampled four-phonon processes, after a fit of force constants to given forces (40 atoms, 175 three-phonon q-points): 10 min on 16 vCPUs (AMD EPYC).", "Together these used 9.5 vCPU-hours."]}}